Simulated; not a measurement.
{"property": "migration barrier of a dopant or an impurity", "host": "HfO2", "host_structure": "polar orthorhombic", "guest": "Li", "defect": "interstitial Li", "charge": 1, "unpaired_electrons": 0, "choice_of_charge": "Only this charge was tried. It needn't be the stable one at a given Fermi level.", "definition": "The highest point of the lowest path that was found on which the guest can travel without end in at least one direction, counted from the defect's lowest form (a form is a relaxed local minimum), at a fixed charge and spin. As for diffusion in equilibrium, the path needn't pass through that form, though a guest that starts there has to get out of it first. The guest may take a host atom's site while that atom stays beside it (within 3.3 Å for the lowest form, unless the path has a lower one, and about 4.7 Å on the way, or 0.3 Å more in the larger cell). It leaves out the energy to form the defect, and any trapping at others.", "method": "Plane-wave PAW DFT in our DFT code, on the host's r²SCAN lattice, with the supercell fixed and all atoms free. Forms were relaxed from many starts and joined by climbing-image elastic bands, in r²SCAN at 420 eV, in 96 sites with one mean-value k-point. The search then went on from its low forms and hops in 288 sites with the Γ point. In all it took 89 relaxations and 46 bands in r²SCAN. r²SCAN's barrier is from single points on the deciding structures, at 520 eV with one mean-value k-point. HSE06's adds to each of those the change from r²SCAN to HSE06 in the 96-site cell, where both relaxed the forms and the bands. HSE06 had no search of its own. The barrier has no spin polarisation. Single points at 420 eV, with the searches' k-points, then tested the lowest form and the highest saddle against r²SCAN's triplet and, if that lay under 2.5 eV above, against a start with opposite spins. Warnings about magnetism can come from those. A charged cell has a uniform background, and no correction, which would nearly cancel in a barrier. There is no zero-point, thermal, spin–orbit or added dispersion term.", "known_errors": "Against measured barriers of interstitials, r²SCAN missed 13 in covalent semiconductors, mostly silicon, by 0.11 eV on average (at worst 0.75 too low); 5 of H, Li and He in TiO₂, SnO₂ and In₂O₃ by 0.42 eV on average (at worst 1.15 too low); and 10 loosely measured ones, most in nitrides, by 0.43 eV on average (at worst 1.15 too low). HSE06 did about as well. None was of a halogen or in HfO₂, ZrO₂ or Al₂O₃, and a measured barrier can include trapping or be along a harder direction. The search can miss a lower form or path. A second one, with other random starts and twice the effort, moved 3 of 97 barriers by over 0.1 eV. VASP, on the same structures, came within 0.02 eV of 18 r²SCAN barriers of closed-shell defects in hosts with a gap, on average, and 0.11 at worst.", "migration_barrier_eV": {"r2SCAN": 1.15, "HSE06": 1.17}, "r2SCAN_barrier_is_for_travel": "along [0 0 1]", "directions": {"about": "These are r²SCAN's as relaxed, and those by extent count from form A. Directions and planes are in the conventional cell, and stand for their equivalents, which together may span more dimensions than one path does. All but the lowest had a lighter search, and so are upper bounds.", "r2SCAN_barriers_by_extent_of_travel_eV": {"along [0 0 1]": 1.15, "within the (0 1 0) plane": 1.76, "in all three dimensions": 3.03}}, "path": {"about": "Structures and energies here are r²SCAN's as relaxed, before the final single points, and energies count from form A. A letter stands for all of a form's copies by symmetry, and a hop may be taken either way. Up to five of the lowest forms are listed, with those on the path. Other atoms than those named may lie well off their sites.", "forms": {"A": {"r2SCAN_energy_eV": 0.0, "is": "Li between the sites. Nearest to the guest are 5 O at 1.75 to 2.10 Å."}, "B": {"r2SCAN_energy_eV": 1.04, "is": "Li between the sites. Nearest to the guest are 4 O at 1.64 to 1.88 Å."}}, "hops": [{"hop": 1, "between": ["A", "A"], "largest_moves": "Li by 2.9 Å", "r2SCAN_energies_along_it_eV": [0.0, 0.49, 1.15, 1.04, 1.06, 0.69, 0.2, 0.0], "is_the_highest": true}], "a_sequence_of_hops_that_repeats": [1], "at_the_highest_saddle": "Nearest to the guest are 3 O at 1.65 to 1.71 Å."}, "r2SCAN_as_relaxed_by_sites_in_the_supercell_eV": {"96": 1.14, "288": 1.15, "96, for the larger cell's form and saddle": 1.14}, "structures": {"about": "The cells are the host's r²SCAN ones. The atoms are those within 4.5 Å of the guest, in Å from it, as r²SCAN relaxed them. The saddle needn't lie beside the lowest form.", "space_group": "Pca2_1 (29)", "conventional_cell_ang": [[5.246, 0.0, 0.0], [0.0, 5.03, 0.0], [0.0, 0.0, 5.059]], "supercell_ang": [[10.493, 0.0, 10.118], [10.493, 0.0, -10.118], [0.0, 15.091, -10.118]], "lowest_form": ["Li 0.00 0.00 0.00", "O 1.35 0.73 -0.84", "O -0.83 -1.26 1.15", "O -0.58 -1.27 -1.33", "O -1.28 1.31 -0.75", "O -0.06 1.31 1.63", "Hf -2.38 -0.34 -0.10", "Hf 0.48 2.49 -0.12", "Hf 0.81 -0.32 2.52", "O 1.78 -1.64 1.16", "Hf 0.45 -2.73 -0.09", "Hf 0.81 -0.34 -2.68", "O 2.02 -1.67 -1.36", "Hf 3.09 -0.32 -0.09", "O 2.56 0.67 1.74", "O -2.76 0.67 1.71", "O -0.09 1.36 -3.33", "Hf -1.83 2.35 2.41", "O -3.27 -1.72 -1.38", "O -1.32 -3.65 -0.81", "Hf -1.84 2.34 -2.62", "O -0.78 3.73 1.16", "O -0.60 -1.32 3.70", "O 1.84 3.36 1.17", "O -3.46 -1.69 1.17", "O -0.62 3.74 -1.38", "O -0.09 -3.65 1.72", "Hf -1.84 -2.66 2.43", "O -3.99 0.68 -0.83", "O 2.03 3.36 -1.37", "O -0.78 -1.30 -3.89", "Hf -1.83 -2.67 -2.63", "O 3.94 1.38 -0.81", "O 2.54 0.67 -3.35", "O -2.71 0.65 -3.32"], "highest_saddle": ["Li 0.00 0.00 0.00", "O -1.15 1.08 0.46", "O 1.61 0.37 0.29", "O -0.31 -1.64 -0.33", "Hf 1.21 -0.82 -1.74", "O 0.19 0.94 -2.11", "Hf -2.09 -0.71 1.09", "Hf 0.77 2.13 1.06", "O -0.54 -1.64 2.22", "Hf -1.58 2.00 -1.51", "O 0.21 1.04 2.84", "O 2.30 -2.03 -0.34", "Hf 0.71 -3.03 0.98", "O -2.42 0.28 -2.21", "O -0.46 -1.68 -2.85", "O -0.33 3.37 -0.26", "Hf 3.35 -0.68 0.99", "O -2.98 -2.08 -0.26", "O 2.86 0.27 -2.28", "O 2.10 -2.04 2.22", "Hf 1.06 -0.68 3.52", "Hf -1.55 -3.03 -1.55", "O -3.72 0.29 0.30", "O 2.32 3.00 -0.24", "O -2.47 0.29 2.88", "O 2.83 0.31 2.82", "O -0.50 3.41 2.28", "O -1.04 -4.01 0.27", "O -2.97 2.97 -0.27", "O 2.20 -2.16 -2.90", "O 2.13 3.01 2.29", "Hf -1.55 2.01 3.53", "O 4.22 1.01 0.29", "O -0.51 3.32 -2.78", "O -3.19 -2.06 2.29", "Hf 3.69 1.99 -1.52"]}, "warnings_in_any_run_including_those_set_aside": {"cutoff_below_recommended": "The cutoff of 420 eV is below the recommended 500 eV.", "changed_orbitals": "An atom's p, d or f electrons moved to other orbitals or atoms between two SCF runs.", "neb_end_point": "The last end point is at least 1.007 eV higher than another geometry on the same side of the energy maximum, so the barrier from this end point is underestimated.", "lost_moment": "An atom or the cell lost its initial magnetic moment."}, "run_times": ["a first look at one charge, with several r²SCAN relaxations side by side, in our DFT code (97 atoms): 351 s on 16 vCPUs (AMD EPYC).", "a stretch of the search, which is many r²SCAN relaxations and elastic bands, in our DFT code, 3 runs (97 to 289 atoms): 1,162 to 6,076 s each on 16 vCPUs (AMD EPYC).", "r²SCAN single point, in our DFT code, 2 runs (97 atoms): 37 to 41 s each on 16 vCPUs (AMD EPYC).", "r²SCAN single point, at the higher cutoff and on the finer mesh, in our DFT code, 2 runs (289 atoms): 183 to 194 s each on 16 vCPUs (AMD EPYC).", "relaxations in r²SCAN and then in HSE06, in our DFT code (97 atoms): 129 s on 16 vCPUs (AMD EPYC).", "elastic bands in r²SCAN and then in HSE06, with their ends' relaxations, in our DFT code (97 atoms): 732 s on 16 vCPUs (AMD EPYC).", "HSE06 single point, in our DFT code (97 atoms): 153 s on 16 vCPUs (AMD EPYC).", "r²SCAN single points that test a closed shell against spin-polarised states, in our DFT code, 3 runs (97 to 289 atoms): 76 to 378 s each on 16 vCPUs (AMD EPYC)."]}